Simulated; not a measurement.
{"formula": "AgTaO3", "space_group": "R3c", "property": "relaxed structure and ground state", "method": {"name": "BLYP", "program": "dft", "in_general": "The crystal is relaxed with density functional theory in a plane-wave PAW code, using BLYP, a GGA functional, with spin. DFT starts from a learned potential's guess (PET-MAD or PET-OMat) where that lies near the starting structure, and from the starting structure too where the guess goes far. A few collinear magnetic orders are tried wherever a moment survives, and the relaxation keeps the starting symmetry unless such an order lowers it. All this is at 0 K, for perfectly ordered crystals, without zero-point energy, spin–orbit coupling, a Hubbard U or long-range dispersion forces."}, "structure": {"cell": {"a": 5.636, "c": 14.084}, "sites": [["Ag", "6a", 0, 0, 0], ["Ta", "6a", 0, 0, 0.2523], ["O", "18b", 0, 0.4465, 0.4931]], "relaxed_in": "BLYP", "starting_structure": "a measured one from the Crystallography Open Database", "before_relaxation": {"space_group": "R3c", "cell": {"a": 5.528, "c": 13.716}, "sites": [["Ag", "6a", 0, 0, 0], ["Ta", "6a", 0, 0, 0.2492], ["O", "18b", 0.0097, 0.4499, 0.4982]]}}, "values": {"volume_Å3_per_atom": 12.91, "density_g_per_cm3": 8.66, "formation_energy_eV_per_atom": -2.116, "band_gap_eV": 2.25, "least_direct_gap_eV": 2.36, "magnetic_order": "none"}, "measured": ["Measured at an unlisted temperature: a = 5.528 Å and c = 13.716 Å (Zeitschrift für Kristallographie 177, 53, 1986; COD 8103400). The relaxed volume is 6.7% larger. In the measured cell, the relaxed fractional coordinates put every atom within 0.08 Å of its measured place."], "notes_on_the_results": {"notes": ["Relaxed AgTaO₃: space group R3c, 10 atoms in the primitive cell, 12.91 Å³ per atom, 8.66 g/cm³", "Neighbours: Ag has 9 O (3 at 2.52, 3 at 2.79 and 3 at 2.95 Å) [3 more O at 3.12 Å]. Ta has 6 O (3 at 1.96 and 3 at 2.11 Å) [TaO₆ octahedron, angles 86 to 94°]. O has 2 Ta at 1.96 and 2.11 Å (162° apart) and 3 Ag (1 at 2.52, 1 at 2.79 and 1 at 2.95 Å). The shortest Ag–Ta distance is 3.45 Å.", "Formation energy: −2.116 eV per atom, from fcc Ag (space group Fm-3m), bcc Ta (space group Im-3m) and O₂ molecules.", "Magnetism: no moments survive from a start with parallel spins.", "Band gap (BLYP): 2.25 eV, indirect, from a point near k = (0.53, 0, 0.11) to Γ. The least direct gap is 2.36 eV, at Γ. Here k is in the reciprocal axes of the conventional cell."]}, "run_times": {"this_calculation": ["BLYP single point (10 atoms, 4×4×4 k-mesh, spin-polarised): 5 s on 4 vCPUs (AMD EPYC).", "BLYP relaxation, 2 runs (10 atoms): 8 s (4×4×4 k-mesh, 9 steps) and 8 s (7×7×7 k-mesh, 2 steps) on 4 vCPUs (AMD EPYC).", "BLYP single point with band energies, 2 runs (10 atoms, 4×4×4 k-mesh): 5 s (bands at 21 k-points) and 7 s (bands at 61 k-points) on 4 vCPUs (AMD EPYC).", "Together these used 2.2 vCPU-minutes."]}}